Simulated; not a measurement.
{"formula": "ScMgHfAg", "space_group": "P4mm", "property": "optical response and colour of a metal", "method": {"name": "r²SCAN", "program": "dft", "known_error": "In our tests on 21 metals, its reflectance near 633 nm missed the measured one by 4 percentage points in the median, but by 19 to 28 in copper, TiN and AuAl₂, and in an earlier test by 38 in VN."}, "notes": ["The spectrum is that of independent particles, without local fields or spin–orbit coupling. The free electrons' damping isn't calculated, but taken as 0.1 eV. The transitions between bands are smeared by 0.1 eV, and their lifetimes, which would smooth peaks and dips, are left out.", "A reflectance is a flat surface's at normal incidence, and the colour is that of its mirror reflection in daylight. They and ε are means over polarisations. The film is free-standing and has that mean ε, and the sunlight is AM1.5G. The sphere is far smaller than the wavelength, and a value for a range is a mean over photon energy. The dip is the lowest clear local minimum from 390 to 750 nm, and its place is only rough.", "r²SCAN puts the filled d bands of Ag too high, so any transitions from them begin too low, in a true metal by some tenths of an eV.", "The lowest plasmon is taken as the first energy at which ε₁ rises through zero with an ε₂ under 2, or under 5 if that zero is sharp. The strongest peak of energy loss can lie far higher. Over 8 eV ε₁ often grazes zero, so the plasmon can be many eV wide, and another zero could have counted. Its energy hasn't been tested against measurement."], "values": {"unscreened_plasma_energy_of_free_electrons_eV": 3.93, "least_unscreened_plasma_energy_over_polarisations_eV": 2.96, "polarisation_of_plasmon_and_onset": "across c", "lowest_plasmon_eV": 12.23, "interband_onset_eV": null, "reflectance_percent": {"450 nm": 62, "550 nm": 55, "633 nm": 66, "650 nm": 66}, "permittivity_at_633_nm": {"ε1": -11, "ε2": 21}, "dip_in_reflectance": {"wavelength_nm": 540, "reflectance_percent": 55}, "interband_ε2": {"0.5 eV": 43, "0.75 eV": 33, "1 eV": 40, "1.25 eV": 36, "1.5 eV": 34, "2 eV": 19, "3 eV": 9.4, "5 eV": 4.2}, "plasmonic_quality_−ε1/ε2_at_633_nm": 0.51, "colour_CIELAB": {"L*": 81, "a*": 7, "b*": -2, "C*": 7}, "sunlight_absorbed_by_an_opaque_piece_percent": 38, "daylight_through_a_10_nm_film_percent": 25, "width_of_hyperbolic_range_eV": 0.0, "absorption_of_a_small_sphere_in_water_um2_per_um3": {"400 to 700 nm": 17, "700 to 1350 nm": 4.2}, "mean_interband_ε2_from_800_to_2500_nm": 37}, "structure": {"cell": {"a": 3.136, "c": 8.474}, "sites": [["Sc", "1a", 0, 0, 0], ["Mg", "1a", 0, 0, 0.4632], ["Hf", "1b", 0.5, 0.5, 0.7408], ["Ag", "1b", 0.5, 0.5, 0.243]], "relaxed_in": "r²SCAN", "starting_structure": "a calculated one from the Alexandria database"}, "ground_state": {"method": "r²SCAN", "program": "dft", "energy_above_hull_meV_per_atom": 57, "magnetic_order": "none"}, "notes_on_the_results": {"notes": ["The free electrons' plasma energy is 3.93 eV (4.3 across c and 3.0 along c). The plasmon is given for light polarised across c, where the crystal conducts best. That polarisation's ε₁ first rises through zero at 0.75 eV, but with an ε₂ of 31 that is too damped to count as a plasmon. The lowest zero that is sharp, or has little loss, is the plasmon at 12.23 eV.", "Up to 8 eV, the mean ε₂ of the transitions between bands has local peaks of 43 at 0.9 eV and 5.9 at 6.2 eV. For light polarised across c, the ε₂ of the transitions between bands is already over 1 at 0.3 eV, the lowest energy that is looked at, so no onset is given. A clear window, in which it stays under 1 just above the plasmon, is looked for only where the plasmon lies under 5 eV.", "Between 0.5 and 5 eV, a small sphere of it in water absorbs with its most prominent peak at 4.89 eV, where its cross-section for each volume is 112 μm² per μm³ and ε is −2.0 + 4.1i for the polarisation that absorbs most. The sphere's plasmon needs ε₁ near −3.5 and a small ε₂.", "From 0.60 eV to 0.74 eV, ε₁ is negative for one polarisation and positive for another, and that is the widest of several such stretches. But to count as hyperbolic it has to be larger in size than ε₂ in both, and no such range is 0.05 eV wide. Within that stretch it comes nearest at 0.70 eV, where ε is −7.0 + 30i across c and 10 + 47i along c."]}, "run_times": {"this_property": ["r²SCAN single point with independent-particle optics (4 atoms, 726 k-points, 363-point k-mesh for the optics, 69 bands, k·p interpolation between the k-points): 40 s on 4 vCPUs (AMD EPYC)."]}}